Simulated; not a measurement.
{"formula": "K4BaU3O12", "space_group": "Im-3m", "property": "spin–orbit splittings at the band edges", "method": {"name": "r²SCAN with spin–orbit coupling", "program": "dft", "known_error": "In our tests on 11 semiconductors with no atom heavier than tellurium, r²SCAN's split-off energies were typically 5% under the measured ones (in Carrier and Wei, arXiv:cond-mat/0403409), while its gaps are usually too narrow, and its spin splittings have had only one test against measurement (Sakano et al., arXiv:1205.3005)."}, "notes": ["The bands, and so the gap, were made self-consistent with spin–orbit coupling, with no atom moved.", "The crystal has an inversion, which with time reversal keeps every level twofold, so no band's spins are split.", "The remaining notes are on the crystal's structure and ground state.", "A real form can lie above another if it is made at high pressure or temperature. DFT can also misrank two forms, as r²SCAN puts rutile above anatase, and hcp Co above bcc.", "Where empty 5f levels set the gap, that in r²SCAN can be far narrower than a hybrid functional's, and we haven't tested it against measurement.", "With spin–orbit coupling a gap in r²SCAN is usually too narrow, so it needn't be nearer the real one than the gap without."], "caution": "Some of these results are doubtful; see the notes after them.", "structure": {"cell": {"a": 8.825}, "sites": [["K", "8c", 0.25, 0.25, 0.25], ["Ba", "2a", 0, 0, 0], ["U", "6b", 0, 0.5, 0.5], ["O", "12d", 0.25, 0, 0.5], ["O", "12e", 0.2841, 0, 0]], "relaxed_in": "r²SCAN", "starting_structure": "a calculated one from the Materials Project"}, "values": {"r²SCAN_gap_without_the_coupling_eV": 2.24, "r²SCAN_gap_with_the_coupling_eV": 1.68, "valence_top_at": "Γ", "conduction_bottom_at": "H", "valence_spin_splitting_meV": 0, "valence_spin_splitting_coefficient_α_eV_Å": 0, "conduction_spin_splitting_meV": 0, "conduction_spin_splitting_coefficient_α_eV_Å": 0}, "ground_state": {"method": "r²SCAN", "program": "dft", "energy_above_hull_meV_per_atom": 35, "magnetic_order": "none"}, "notes_on_the_results": {"notes": ["Without the coupling, the valence edge at Γ is a threefold level. With it, the second pair of levels there lies under 1 meV lower than the first, and the third 765 meV lower. The closest fit to one threefold level has a split-off energy of 765 meV. That doesn't count as a value, since without the coupling another level lies 343 meV lower, and the coupling here may be strong enough to mingle the two.", "Without the coupling, the conduction edge isn't a threefold level that lies clear of the other bands, so it gets no split-off energy.", "The remaining notes are on the crystal's structure and ground state.", "Another structure of this formula, one from the Materials Project in space group R-3m, lies 27 meV per atom below the crystal."]}, "run_times": {"this_property": ["r²SCAN+SOC single point with band energies (20 atoms, 3×3×3 k-mesh, with a search for the band edges over many further k-points): 94 s on 16 vCPUs (AMD EPYC)."]}}